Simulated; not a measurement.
{"formula": "CdGaAsS", "space_group": "R3m", "property": "point defect", "of": {"defect": "Li on Cd's site"}, "method": {"name": "r²SCAN supercell at one k-point, searched from several starting structures in PBEsol, corrected for its size, and set against HSE06's band edges", "program": "VASP 6.6.1, with our DFT code for the band edges and the permittivity, and pydefect 0.10.1 for the correction", "known_error": "Twenty-four acceptors' levels were 0.26 eV from measured ones on average, and mostly too deep, and localised holes were up to 0.8 eV too deep; formation energies were 0.5 eV off for Schottky and Frenkel pairs, nearly all in halides, and a like calculation of neutral oxygen vacancies was 0.8 eV off."}, "notes": ["Charges from +1 to −1 were calculated, in a supercell of 48 atoms whose images lie 10.8 Å apart. There, at one mean-value k-point, away from Γ, VASP relaxed ten defect structures with PBEsol, and then, with r²SCAN, the best at each charge that the defect held. A relaxation stops, often at its first step in the second functional, once it is predicted to gain under 4 meV more in the first or 8 meV in the second, and that gain is counted. One that runs out of steps may have up to 50 meV left. The size correction (after Kumagai and Oba) uses a static permittivity of 11.3 to 11.7 by axis.", "Only the nearest neighbours are listed, so longer bonds may be left out."], "caution": "Some of these results are doubtful; see the notes after them.", "values": {"host_band_gap_eV": 1.39, "stable_charges": [0, -1], "further_charges_may_be_stable": true, "transition_levels": [{"charges": "0/-1", "above_valence_band_eV": 0.22, "below_conduction_band_eV": 1.17, "kind": "hole localised at the defect"}], "formation_energy_with_fermi_level_at_valence_band_top_eV": {"0": 0.95, "-1": 1.17}, "formation_energy_with_fermi_level_in_mid_gap_eV": 0.48, "growth_for_these_energies": {"favours_the_defect": "most", "chemical_potentials_from_elements_at_0_K_eV": {"Li": -1.73, "Cd": -0.55}, "in_equilibrium_with": ["the phases into which the crystal would decompose, in its place", "elemental As", "solid GaAs from the Materials Project", "solid CdS from the Materials Project", "solid Li₂S from the Materials Project", "solid LiGaS₂ from the Materials Project"]}, "unpaired_electrons": {"0": 1, "-1": 0}, "capture_of_a_carrier": {"charge_before": 0, "captures": "electron", "zero_phonon_line_eV": 1.17, "relaxation_energy_eV": 0.65, "mean_phonon_energy_meV": 23, "huang_rhys_factor": 28.4, "classical_barrier_to_nonradiative_capture_eV": 0.1, "emission_peak_if_radiative_eV": 0.52, "emission_width_at_300_K_eV": 0.45}}, "structure": {"cell": {"a": 4.05, "c": 20.212}, "sites": [["Cd", "3a", 0, 0, 0], ["Ga", "3a", 0, 0, 0.4996], ["As", "3a", 0, 0, 0.8709], ["S", "3a", 0, 0, 0.3844]], "relaxed_in": "r²SCAN", "starting_structure": "a calculated one, made by putting other elements into a structure from the Materials Project or the Crystallography Open Database and relaxing it with the learned potential PET-OMat"}, "ground_state": {"method": "r²SCAN", "program": "our DFT code", "energy_above_hull_meV_per_atom": 12, "magnetic_order": "none"}, "notes_on_the_results": {"notes": ["Aligned by the mean electrostatic potential, HSE06's valence-band top lies 0.21 eV below r²SCAN's, and its conduction-band bottom 0.20 eV above r²SCAN's, whose gap is 0.98 eV with the supercell's settings. Unless it is said below, a deep level stays put while those edges move, so its depth changes by that edge's shift.", "At the level (0/−1) the hole is localised on a single As (one with 3 Ga and 1 Li neighbours). Its energy is taken from the orbital that it empties, in the distorted cell with that orbital filled, since r²SCAN would spread it out, and moves with the valence-band top from r²SCAN to HSE06. It isn't known whether the defect can turn positive, since no starting structure put a second hole into the first one's distortion.", "At a charge of −1, it has 3 S at 2.41 Å and 1 As at 2.62 Å, where Cd had 3 S at 2.56 Å and 1 As at 2.61 Å. At a charge of 0 the defect has the localised hole. 58% of its orbital is on one As. The As's 3 bonds to Ga, of 2.44 Å, lengthen by 0.04 Å, and its bond to Li, of 2.62 Å, lengthens by 0.56 Å. The As moves 0.40 Å relative to those neighbours.", "These energies put the crystal 12 meV per atom above its competing phases of other formulas, which is within the functional's error, so it is taken as level with them, which narrows the chemical potentials' range or fixes them.", "At a charge of 0 the defect can capture an electron from the conduction-band bottom, which frees 1.17 eV. The atoms then move, by 4.0 amu^½ Å in mass-weighted distance, and give 0.65 eV to phonons, so the emission peaks at 0.52 eV. Of that relaxation, 0.09 eV is the correction for the cell's size, mostly for the ions' polarisation beyond it. The motion and its forces are only those within the cell. By the forces that set off that motion, the phonons' mean energy is 23 meV, and so the Huang–Rhys factor is 28. That makes the band 0.29 eV wide at half its height in the cold, and 0.45 eV at 300 K. The two states' parabolas cross 0.10 eV up, which is the classical barrier to capture without light. Any error in HSE06's gap passes into these energies. Stiff modes rule the phonons' mean energy, so the Huang–Rhys factor is a lower bound. In our tests in GaN, this method's emission peaks were 0.15 to 0.9 eV too low.", "With the Fermi level at the valence-band top, the formation energy is 2.76 eV at a charge of +1. By these runs that charge is never stable, and in a larger cell the defect may not keep it.", "With the Fermi level less than 0.22 eV below the conduction-band bottom its energy is below zero, so it would form until it had pushed the Fermi level back.", "The remaining notes are on the crystal's structure and ground state.", "At its size, the gap in r²SCAN is typically 20 to 40% too narrow, by our tests, and can be under half the real one."]}, "run_times": {"this_property": ["Our DFT code, r²SCAN single point (4 atoms, 108 k-points): 4 s on 4 vCPUs (AMD EPYC 9R45).", "Our DFT code, HSE06 single point with band energies (4 atoms, 196 k-points, bands at 2 k-points): 58 s on 16 vCPUs (Intel Xeon).", "Our DFT code, r²SCAN single point with band energies (4 atoms, 196 k-points, bands at 4 k-points): 4 s on 4 vCPUs (AMD EPYC).", "Our DFT code, r²SCAN DFPT Γ-point phonons, permittivity and Born charges with their ground state (4 atoms, 256 k-points, further k-points of its own for the field's response): 25 s on 16 vCPUs (AMD EPYC).", "pydefect, finite-size charge corrections, 12 runs: 1 to 3 s each on 4 vCPUs (AMD EPYC), summing to 20 s.", "Its runs, timed or not, include those on the perfect crystal, and any on an element, but not those behind its hull of competing phases."]}}